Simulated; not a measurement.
{"material": "Ir on AlSb(110)", "family": "semiconductors under one contact", "design": {"semiconductor": "AlSb", "face": "(110)", "contact": "Ir"}, "name": "Ir on AlSb(110)", "semiconductor": "AlSb", "semiconductor_face": "(110)", "contact": "Ir", "contact_structure": "fcc", "contact_space_group": "Fm-3m", "spin": "none, so any magnetic order is left out", "terminating_element": null, "segregated_element": null, "method": "Periodic cells of alternating semiconductor and contact, each with two interfaces and its own orientation of the contact, which takes the strain. The learned potential PET-MAD chose each cell's endings and arrangement. Our DFT code then relaxed all but the semiconductor's middle in r²SCAN (PAW, 480 eV). A barrier joins r²SCAN's Fermi level to the bulk's HSE06 band edges through the electrostatic potential in that middle, with spin–orbit coupling in the valence edge. It and the interface energy are means of the cell's two interfaces. The interface energy is against the bulk semiconductor and the strained contact, whose strain energy is the learned potential's, at the chemical potentials given, which are in the middle of any range that is left free, and against the pure element for any added atoms. That with no reservoir has each cell at the potentials that favour it least, of those that the two crystals allow. A relaxation has settled once its forces are under 0.12 eV/Å and the next step promises under 0.03 eV, or once they are under 0.35 eV/Å and two steps have gained under 0.03 eV.", "check_against_measurements": {"summary": "The calculated electron barriers were compared with 84 published values, for cleanly laid metals and a few silicides on 16 semiconductors, and their difference between two semiconductors under one contact was 0.42 eV off (root mean square), or 0.38 eV without two partly finished cases. Diamond, SiC, GaN and ZnO were then set aside, as their barriers had been 0.6 to 1.2 eV off in separate checks of changing the contact, and on the other eleven it was 0.30 eV off, against 0.58 eV for predicting none, with barriers that were 0.16 eV too low on average, and nearly 0.4 eV on ZnS, ZnTe and CdTe. The difference between two contacts on one III–V crystal was worse than predicting none, and so was that between two nitrides or other such compounds on Si or Ge. On Ge, counting a later comparison, six of the seven contacts that were calculated under 0.35 eV measure 0.49 to 0.60. The ordered alloys, InAs, GaSb, AlSb, AlP, BP, BAs, BeTe, CdSe, the polar faces of CdS, compound contacts on any of these but Si and Ge, hole barriers, interface energies and the effect of changing the face are unchecked.", "properties": {"electron barrier": {"bar": "missed, with an error in a change of 0.42 eV, against a bar of 0.40 and 1.50 for predicting no change, once two partly finished cases are counted", "least_change_taken_as_resolved": "0.45 eV"}}, "failed": {"a barrier's change between two contacts on one III–V crystal": "an error in a change of 0.22 eV, against a bar of 0.40 and 0.17 for predicting no change", "a barrier's change between two nitrides or other such compounds on Si or Ge": "an error in a change of 0.36 eV, against a bar of 0.40 and 0.26 for predicting no change"}}, "notes": ["every interface is clean and at 0 K; the search lets the outer 3 to 4 Å of each crystal mix, which for a reactive metal can take up most or all of the contact, as that may be only 11 Å thick", "the search is short and can miss the lowest arrangement, and the barriers have no image lowering or band bending", "the k-mesh is shifted to leave out the zone's centre, so states at a band's very edge aren't sampled; a negative barrier means that the Fermi level lies in the band, and its size is rough", "VASP supplied the band edges' small steps from the k-mesh to the true extrema, and the spin–orbit shift"], "caution": "Some of these results are doubtful; see the notes after them.", "electron_barrier_eV": 1.02, "hole_barrier_eV": 0.55, "hse06_band_gap_eV": 1.57, "interface_energy_J_per_m2": -0.13, "interface_energy_with_no_reservoir_J_per_m2": -0.05, "values_are": "means over the cells", "cells_without_a_result": 0, "barrier_standard_error_eV": 0.14, "barrier_standard_error_is": "from the 0.14 eV by which such a contact's cells usually scatter", "chemical_potentials_against_the_elements_eV": {"Al": -0.27, "Sb": -0.27, "Ir": 0.0}, "cells": [{"contact_face": "(110)", "contact_strains_percent": [-1.6, -1.6], "area_angstrom2": 81.0, "formula": "Al40Ir71Sb37", "electron_barrier_eV": 1.02, "hole_barrier_eV": 0.55, "interface_energy_J_per_m2": -0.13, "rough_electron_barriers_at_the_semiconductors_upper_and_lower_faces_from_the_field_in_its_middle_eV": [1.13, 0.92], "depth_of_the_deepest_atom_whose_bonding_differs_from_the_bulks_angstrom": 4.3, "k_mesh": [4, 4, 1], "largest_force_eV_per_angstrom": 0.075, "relaxation_settled": true, "thickest_mixed_layer_angstrom": 4.7, "contact_atoms": 71, "contact_atoms_over_3.6_angstrom_from_the_semiconductors": 28, "structure_from_the_learned_potential": {"lattice_angstrom": [[4.37, 6.18, 0.0], [-8.74, 6.18, 0.0], [0.277, -2.545, 38.096]], "species": ["Ir", "Ir", "Ir", "Ir", "Ir", "Ir", "Ir", "Ir", "Ir", "Al", "Ir", "Ir", "Ir", "Ir", "Al", "Ir", "Al", "Al", "Al", "Ir", "Ir", "Ir", "Ir", "Sb", "Al", "Ir", "Ir", "Sb", "Sb", "Al", "Sb", "Ir", "Sb", "Sb", "Ir", "Sb", "Sb", "Al", "Al", "Sb", "Sb", "Al", "Al", "Sb", "Sb", "Sb", "Al", "Al", "Al", "Al", "Al", "Sb", "Sb", "Sb", "Al", "Al", "Al", "Sb", "Sb", "Sb", "Al", "Al", "Al", "Sb", "Sb", "Sb", "Al", "Al", "Al", "Sb", "Sb", "Sb", "Al", "Al", "Al", "Sb", "Sb", "Sb", "Al", "Al", "Al", "Sb", "Sb", "Sb", "Sb", "Al", "Sb", "Al", "Al", "Sb", "Sb", "Sb", "Ir", "Sb", "Ir", "Ir", "Al", "Al", "Al", "Al", "Ir", "Al", "Ir", "Ir", "Ir", "Ir", "Ir", "Al", "Ir", "Ir", "Ir", "Ir", "Ir", "Ir", "Ir", "Ir", "Ir", "Ir", "Ir", "Ir", "Ir", "Ir", "Ir", "Ir", "Ir", "Ir", "Ir", "Ir", "Ir", "Ir", "Ir", "Ir", "Ir", "Ir", "Ir", "Ir", "Ir", "Ir", "Ir", "Ir", "Ir", "Ir", "Ir", "Ir", "Ir", "Ir", "Ir", "Ir"], "cartesian_positions_angstrom": [[-2.226, 5.073, -18.051], [-2.233, 9.712, -18.034], [-0.065, 8.172, -18.024], [-6.636, 8.168, -17.983], [2.127, 6.636, -17.979], [-4.428, 11.29, -17.948], [-4.421, 6.613, -17.929], [-0.055, 3.528, -17.918], [-2.193, 7.353, -16.709], [0.05, 5.903, -16.678], [-2.277, 2.772, -16.67], [-4.389, 8.971, -16.631], [2.147, 4.298, -16.626], [-6.61, 5.92, -16.559], [-0.177, 1.237, -16.514], [-4.553, 4.226, -16.444], [-2.295, 5.071, -15.489], [-2.369, 9.689, -15.318], [-6.523, 8.1, -15.296], [-4.352, 6.598, -15.234], [-4.376, 11.322, -15.204], [-0.058, 3.596, -15.126], [2.017, 6.651, -15.033], [0.311, 8.656, -14.508], [2.17, 4.221, -14.054], [-2.073, 7.42, -14.027], [-4.631, 8.937, -13.863], [-0.129, 5.734, -13.534], [-1.18, 2.147, -13.24], [-7.365, 5.445, -13.155], [-3.724, 5.764, -12.757], [3.371, 5.764, -12.595], [-1.861, 9.225, -12.189], [-5.906, 7.559, -12.055], [-3.485, 3.202, -12.0], [1.271, 6.738, -11.232], [-4.555, 11.016, -10.108], [-2.209, 3.188, -9.841], [-6.42, 9.133, -9.818], [-4.42, 4.661, -9.741], [0.113, 4.506, -9.668], [-2.36, 9.53, -9.626], [4.331, 6.153, -7.732], [-2.156, 1.587, -7.682], [-2.162, 7.735, -7.665], [-6.55, 7.662, -7.622], [0.05, 6.182, -7.608], [-4.318, 6.227, -7.579], [-2.185, 9.27, -5.463], [-6.555, 9.27, -5.463], [-2.185, 3.09, -5.463], [-4.37, 4.635, -5.463], [-4.37, 10.816, -5.463], [0.0, 4.635, -5.463], [-4.37, 6.18, -3.278], [-4.37, 12.361, -3.278], [0.0, 6.18, -3.278], [-2.185, 7.725, -3.278], [-6.555, 7.725, -3.278], [2.185, 7.725, -3.278], [-2.185, 9.27, -1.092], [-6.555, 9.27, -1.092], [-2.185, 3.09, -1.092], [-4.37, 4.635, -1.092], [-4.37, 10.816, -1.092], [0.0, 4.635, -1.092], [-4.37, 6.18, 1.092], [-8.74, 6.18, 1.092], [0.0, 6.18, 1.092], [-2.185, 7.725, 1.092], [-6.555, 7.725, 1.092], [2.185, 7.725, 1.092], [-2.185, 9.27, 3.278], [-6.555, 9.27, 3.278], [-2.185, 3.09, 3.278], [-4.37, 4.635, 3.278], [-4.37, 10.816, 3.278], [0.0, 4.635, 3.278], [-4.37, 6.18, 5.463], [-8.74, 6.18, 5.463], [0.0, 6.18, 5.463], [-2.185, 7.725, 5.463], [-6.555, 7.725, 5.463], [2.185, 7.725, 5.463], [0.052, 4.471, 7.528], [-6.486, 9.212, 7.59], [-4.454, 10.892, 7.658], [-2.173, 2.993, 7.671], [-2.198, 9.587, 7.72], [-4.308, 4.784, 7.88], [-2.267, 7.266, 9.091], [2.492, 7.162, 9.597], [-0.122, 5.847, 9.742], [-6.342, 7.921, 10.002], [-4.295, 6.134, 10.253], [-1.973, 9.594, 10.384], [-4.153, 11.079, 10.436], [0.207, 3.448, 10.664], [-2.186, 4.773, 10.65], [0.158, 8.188, 10.692], [0.175, 1.01, 11.415], [-3.987, 8.618, 11.704], [-1.842, 7.07, 11.765], [2.566, 3.894, 11.774], [-1.974, 2.562, 11.826], [-6.395, 5.632, 11.899], [-4.232, 4.112, 11.97], [0.38, 5.636, 12.127], [-4.164, 6.488, 13.123], [2.471, 6.395, 13.213], [0.226, 3.309, 13.249], [-2.003, 9.486, 13.23], [-4.16, 11.07, 13.26], [0.223, 7.953, 13.295], [-1.99, 4.858, 13.27], [-6.395, 7.928, 13.273], [-1.944, 2.515, 14.569], [-1.979, 7.179, 14.569], [2.4, 4.082, 14.572], [-6.321, 5.623, 14.592], [-4.164, 8.725, 14.571], [0.226, 5.621, 14.672], [-4.14, 4.08, 14.669], [0.245, 0.99, 14.654], [-1.974, 4.852, 15.974], [0.225, 7.94, 16.008], [-4.153, 6.411, 15.953], [-1.97, 9.483, 15.993], [-6.325, 7.944, 16.002], [-4.148, 11.026, 15.979], [0.231, 3.304, 15.989], [2.417, 6.387, 16.005], [-4.152, 4.091, 17.39], [-1.981, 7.177, 17.333], [-6.336, 5.62, 17.34], [-4.153, 8.724, 17.383], [0.23, 0.991, 17.368], [2.411, 4.076, 17.367], [-1.954, 2.54, 17.317], [0.213, 5.617, 17.388], [-1.949, 9.499, 18.774], [-4.149, 6.398, 18.738], [-4.127, 11.035, 18.72], [-6.343, 7.935, 18.736], [2.421, 6.403, 18.726], [0.211, 3.291, 18.706], [0.217, 7.953, 18.74], [-1.965, 4.847, 18.705]]}, "structure_relaxed_in_r2scan": {"lattice_angstrom": [[4.37, 6.18, 0.0], [-8.74, 6.18, 0.0], [0.261, -2.557, 38.06]], "species": ["Ir", "Ir", "Ir", "Ir", "Ir", "Ir", "Ir", "Ir", "Ir", "Al", "Ir", "Ir", "Ir", "Ir", "Al", "Ir", "Al", "Al", "Al", "Ir", "Ir", "Ir", "Ir", "Sb", "Al", "Ir", "Ir", "Sb", "Sb", "Al", "Sb", "Ir", "Sb", "Sb", "Ir", "Sb", "Sb", "Al", "Al", "Sb", "Sb", "Al", "Al", "Sb", "Sb", "Sb", "Al", "Al", "Al", "Al", "Al", "Sb", "Sb", "Sb", "Al", "Al", "Al", "Sb", "Sb", "Sb", "Al", "Al", "Al", "Sb", "Sb", "Sb", "Al", "Al", "Al", "Sb", "Sb", "Sb", "Al", "Al", "Al", "Sb", "Sb", "Sb", "Al", "Al", "Al", "Sb", "Sb", "Sb", "Sb", "Al", "Sb", "Al", "Al", "Sb", "Sb", "Sb", "Ir", "Sb", "Ir", "Ir", "Al", "Al", "Al", "Al", "Ir", "Al", "Ir", "Ir", "Ir", "Ir", "Ir", "Al", "Ir", "Ir", "Ir", "Ir", "Ir", "Ir", "Ir", "Ir", "Ir", "Ir", "Ir", "Ir", "Ir", "Ir", "Ir", "Ir", "Ir", "Ir", "Ir", "Ir", "Ir", "Ir", "Ir", "Ir", "Ir", "Ir", "Ir", "Ir", "Ir", "Ir", "Ir", "Ir", "Ir", "Ir", "Ir", "Ir", "Ir", "Ir", "Ir", "Ir"], "cartesian_positions_angstrom": [[-2.208, 5.074, -18.023], [-2.213, 9.705, -17.991], [-0.042, 8.173, -18.004], [-6.636, 8.172, -17.96], [2.141, 6.64, -17.974], [-4.421, 11.289, -17.921], [-4.418, 6.607, -17.93], [-0.039, 3.535, -17.927], [-2.192, 7.351, -16.699], [0.046, 5.894, -16.692], [-2.23, 2.767, -16.667], [-4.383, 8.963, -16.593], [2.16, 4.316, -16.614], [-6.59, 5.914, -16.588], [-0.151, 1.229, -16.508], [-4.498, 4.248, -16.479], [-2.259, 5.078, -15.458], [-2.355, 9.742, -15.322], [-6.537, 8.119, -15.313], [-4.347, 6.588, -15.246], [-4.376, 11.315, -15.192], [-0.049, 3.584, -15.099], [2.004, 6.639, -15.037], [0.322, 8.669, -14.539], [2.156, 4.235, -14.037], [-2.103, 7.495, -14.046], [-4.691, 8.923, -13.849], [-0.175, 5.767, -13.51], [-1.186, 2.152, -13.223], [-7.401, 5.429, -13.106], [-3.74, 5.831, -12.726], [3.343, 5.778, -12.594], [-1.816, 9.277, -12.189], [-5.941, 7.545, -12.019], [-3.48, 3.279, -12.02], [1.256, 6.742, -11.231], [-4.561, 11.043, -10.101], [-2.161, 3.105, -9.898], [-6.414, 9.162, -9.8], [-4.39, 4.49, -9.629], [0.105, 4.499, -9.68], [-2.403, 9.496, -9.635], [4.325, 6.154, -7.723], [-2.162, 1.575, -7.668], [-2.167, 7.729, -7.657], [-6.55, 7.663, -7.613], [0.047, 6.171, -7.614], [-4.317, 6.221, -7.604], [-2.185, 9.27, -5.463], [-6.555, 9.27, -5.463], [-2.185, 3.09, -5.463], [-4.37, 4.635, -5.463], [-4.37, 10.816, -5.463], [0.0, 4.635, -5.463], [-4.37, 6.18, -3.278], [-4.37, 12.361, -3.278], [0.0, 6.18, -3.278], [-2.185, 7.725, -3.278], [-6.555, 7.725, -3.278], [2.185, 7.725, -3.278], [-2.185, 9.27, -1.092], [-6.555, 9.27, -1.092], [-2.185, 3.09, -1.092], [-4.37, 4.635, -1.092], [-4.37, 10.816, -1.092], [0.0, 4.635, -1.092], [-4.37, 6.18, 1.092], [-8.74, 6.18, 1.092], [0.0, 6.18, 1.092], [-2.185, 7.725, 1.092], [-6.555, 7.725, 1.092], [2.185, 7.725, 1.092], [-2.185, 9.27, 3.278], [-6.555, 9.27, 3.278], [-2.185, 3.09, 3.278], [-4.37, 4.635, 3.278], [-4.37, 10.816, 3.278], [0.0, 4.635, 3.278], [-4.37, 6.18, 5.463], [-8.74, 6.18, 5.463], [0.0, 6.18, 5.463], [-2.185, 7.725, 5.463], [-6.555, 7.725, 5.463], [2.185, 7.725, 5.463], [0.054, 4.459, 7.505], [-6.481, 9.199, 7.62], [-4.475, 10.914, 7.665], [-2.15, 2.985, 7.67], [-2.222, 9.6, 7.748], [-4.298, 4.763, 7.881], [-2.274, 7.26, 9.077], [2.506, 7.174, 9.58], [-0.138, 5.824, 9.725], [-6.33, 7.915, 10.041], [-4.281, 6.129, 10.27], [-1.981, 9.554, 10.401], [-4.12, 11.045, 10.446], [0.211, 3.444, 10.655], [-2.181, 4.759, 10.628], [0.157, 8.148, 10.67], [0.184, 1.0, 11.421], [-3.996, 8.606, 11.76], [-1.853, 7.057, 11.792], [2.574, 3.892, 11.791], [-1.976, 2.555, 11.822], [-6.378, 5.608, 11.883], [-4.227, 4.081, 11.946], [0.384, 5.632, 12.095], [-4.167, 6.442, 13.157], [2.469, 6.379, 13.222], [0.24, 3.294, 13.218], [-1.995, 9.482, 13.23], [-4.154, 11.05, 13.25], [0.232, 7.936, 13.278], [-1.982, 4.848, 13.261], [-6.39, 7.9, 13.267], [-1.952, 2.507, 14.565], [-1.974, 7.161, 14.574], [2.404, 4.062, 14.558], [-6.326, 5.612, 14.586], [-4.159, 8.704, 14.558], [0.233, 5.605, 14.642], [-4.141, 4.064, 14.644], [0.239, 0.98, 14.615], [-1.972, 4.834, 15.955], [0.221, 7.933, 15.985], [-4.147, 6.393, 15.944], [-1.97, 9.478, 15.967], [-6.325, 7.932, 15.984], [-4.153, 11.014, 15.961], [0.229, 3.286, 15.963], [2.415, 6.376, 15.983], [-4.151, 4.075, 17.391], [-1.971, 7.164, 17.323], [-6.339, 5.61, 17.324], [-4.15, 8.713, 17.38], [0.229, 0.976, 17.348], [2.418, 4.061, 17.334], [-1.953, 2.524, 17.31], [0.22, 5.596, 17.365], [-1.958, 9.481, 18.736], [-4.145, 6.386, 18.725], [-4.13, 11.018, 18.686], [-6.342, 7.921, 18.708], [2.412, 6.395, 18.703], [0.214, 3.281, 18.668], [0.211, 7.934, 18.707], [-1.96, 4.843, 18.681]]}}], "notes_on_the_results": {"notes": ["in its cell the two crystals have mixed, so the interface isn't abrupt: the barrier there is that of the mixed layer found, and not of the contact's own crystal and face, and the interface energy includes the heat of that reaction, as far as this thin cell and short search let it go", "the search could add or remove atoms at the chemical potentials given, as if from a reservoir, and the interface energy includes what that gained; had the two crystals been their only source, with pure elements left over, the same cells would give −0.05 J/m², or less if those elements reacted in turn"]}, "run_times": ["structure search with the learned potential PET-MAD, 5 runs (148 to 220 atoms): 767 to 1,940 s each on 16 vCPUs (AMD EPYC, Intel Xeon).", "r²SCAN relaxation in our DFT code (148 atoms): 522 s on 16 vCPUs (AMD EPYC).", "r²SCAN single point in our DFT code (148 atoms): 500 s on 60 vCPUs (Intel Xeon)."]}